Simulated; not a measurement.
{"formula": "Pt2AuZn6", "space_group": "Immm", "property": "plasma frequency and Fermi velocity", "method": {"name": "r²SCAN", "program": "The DFT code and BoltzTraP2 26.3.1", "known_error": "In our tests on 28 metals, its plasma frequencies missed the measured ones by 13% in the median and were mostly too high, most of all in the magnets Fe and FeSn, at 1.7 and 2.6 times the measured."}, "notes": ["BoltzTraP2 interpolated the bands from 4063 irreducible k-points. The sums over the Fermi surface are at 300 K, without spin–orbit coupling. The plasma frequency is Drude's, unscreened. All electrons are taken to have one mean free path λ, which isn't calculated. Correlations that make electrons heavier are left out."], "values": {"plasma_frequency_eV": 7.34, "rms_fermi_velocity_1e5_m_per_s": 11.3, "resistivity_times_mean_free_path_1e-16_ohm_m2": 10.8, "lowest_plasma_frequency_eV": 6.12, "highest_plasma_frequency_eV": 7.98, "resistivity_times_mean_free_path_along_best_axis_1e-16_ohm_m2": 9.36, "resistivity_times_mean_free_path_along_worst_axis_1e-16_ohm_m2": 15.1}, "structure": {"cell": {"a": 4.309, "b": 6.402, "c": 11.232}, "sites": [["Pt", "4i", 0, 0, 0.3322], ["Au", "2a", 0, 0, 0], ["Zn", "4h", 0, 0.2663, 0.5], ["Zn", "8l", 0, 0.2841, 0.1721]], "relaxed_in": "r²SCAN", "starting_structure": "a calculated one from the Alexandria database"}, "ground_state": {"method": "r²SCAN", "program": "dft", "energy_above_hull_meV_per_atom": 90, "magnetic_order": "none"}, "notes_on_the_results": {"notes": ["The plasma frequency is 7.98 eV along b, 7.77 along a and 6.12 along c, with a root mean square of 7.34. On their own k-mesh, these sums have 0.28 states per eV and atom at the Fermi level.", "The resistivity times λ is 9.36 × 10⁻¹⁶ Ω m² along b, 9.55 along a and 15.1 along c, with a harmonic mean of 10.8."]}, "run_times": {"this_property": ["r²SCAN single point with band energies (9 atoms, 300 k-points, bands at 98 k-points): 37 s on 4 vCPUs (Intel Xeon).", "r²SCAN single point with band energies, 10 runs (9 atoms, 300 k-points): from 11 s (bands at 221 k-points) to 53 s (bands at 1,354 k-points) on 16 vCPUs, summing to 4.8 min.", "BoltzTraP2, band interpolation and Boltzmann transport, 4 runs (9 atoms, 6 bands): from 9 s (98 irreducible k-points) to 22 s (1,513 irreducible k-points) on 4 vCPUs (AMD EPYC), summing to 63 s.", "BoltzTraP2, band interpolation and Boltzmann transport (9 atoms, 6 bands, 4,063 irreducible k-points): 51 s on 32 vCPUs (AMD EPYC).", "Together these used 1.8 vCPU-hours."]}}